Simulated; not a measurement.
{"formula": "NaLiTlCl3", "space_group": "P2_1/m", "property": "spin–orbit splittings at the band edges", "method": {"name": "r²SCAN with spin–orbit coupling", "program": "dft", "known_error": "In our tests on 11 semiconductors with no atom heavier than tellurium, r²SCAN's split-off energies were typically 5% under the measured ones (in Carrier and Wei, arXiv:cond-mat/0403409), while its gaps are usually too narrow, and its spin splittings have had only one test against measurement (Sakano et al., arXiv:1205.3005)."}, "notes": ["The bands, and so the gap, were made self-consistent with spin–orbit coupling, with no atom moved.", "The crystal has an inversion, which with time reversal keeps every level twofold, so no band's spins are split.", "Coordinates of k are in the reciprocal axes of the conventional cell.", "The remaining notes are on the crystal's structure and ground state.", "Without spin–orbit coupling, the gap in r²SCAN+rVV10 of a halide of Tl or Pb is typically about 10% too narrow.", "With spin–orbit coupling a gap in r²SCAN+rVV10 is usually too narrow, so it needn't be nearer the real one than the gap without."], "values": {"r²SCAN_gap_without_the_coupling_eV": 4.55, "r²SCAN_gap_with_the_coupling_eV": 4.23, "valence_top_at": "zone-boundary point k = (0.5, 0, −0.5)", "conduction_bottom_at": "near k = (0, 0.48, 0.5)", "valence_spin_splitting_meV": 0, "valence_spin_splitting_coefficient_α_eV_Å": 0, "conduction_spin_splitting_meV": 0, "conduction_spin_splitting_coefficient_α_eV_Å": 0}, "structure": {"cell": {"a": 8.405, "b": 4.113, "c": 9.074, "beta": 105.65}, "sites": [["Na", "2e", 0.163, 0.25, 0.1369], ["Li", "2e", 0.5948, 0.25, 0.6116], ["Tl", "2e", 0.7087, 0.25, 0.2285], ["Cl", "2e", 0.0425, 0.25, 0.8273], ["Cl", "2e", 0.3143, 0.25, 0.4614], ["Cl", "2e", 0.6104, 0.25, 0.8693]], "relaxed_in": "r²SCAN+rVV10", "starting_structure": "a calculated one from the Alexandria database"}, "ground_state": {"method": "r²SCAN+rVV10", "program": "dft", "energy_above_hull_meV_per_atom": 46, "magnetic_order": "none"}, "notes_on_the_results": {"notes": ["Without the coupling, neither edge is a threefold level that lies clear of the other bands, so no split-off energy is given."]}, "run_times": {"this_property": ["r²SCAN single point, 2 runs (12 atoms): 11 s (36 k-points) and 22 s (144 k-points) on 4 vCPUs (Intel Xeon).", "r²SCAN single point with band energies (12 atoms, 36 k-points, bands at 87 k-points): 10 s on 16 vCPUs (Intel Xeon).", "r²SCAN single point with band energies (12 atoms, 36 k-points, bands at 20 k-points): 16 s on 4 vCPUs (Intel Xeon).", "r²SCAN+SOC single point with band energies (12 atoms, 36 k-points, with a search for the band edges over many further k-points): 10 s on 16 vCPUs (Intel Xeon).", "Together these used 8.6 vCPU-minutes."]}}